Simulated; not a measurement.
{"series": "Selective deposition: MoF₆ [molybdenum hexafluoride] on each surface", "what_changes": "the surface", "about": "These values are gathered from the members' own records, and the series may have further members that aren't given here. A pair of members is compared in the methods that have both. The methods disagree on it if two put it in opposite orders, each by more than any stated margin, and it's otherwise too close to tell if one is within that margin. Signs are counted likewise. A percentage is null where the mean size is within the margin. Agreement between methods doesn't show that they're right.", "quantities": [{"quantity": "the whole molecule's adsorption energy, in eV"}, {"quantity": "the energy of the fastest reaction's top, from the reactants, in eV", "methods_and_checks": ["Plane-wave PAW DFT on slabs in the DFT code. Learned potentials proposed the structures, r²SCAN+rVV10 converged them, and any other method is a single point on those. Energies have no zero-point terms. The fastest of the searched reactions is taken for each member, by transition-state theory at 250 °C and 10 Pa, so its sort can change along the series. No rate can exceed the gas's collisions with a site. A star marks what is bound to the surface, and an amorphous face is one small patch, whose sites may not be typical. A product can fall back until its by-product leaves, or until a further step uses it up, which is assumed to take a second. An H atom that splits off an arriving molecule on a metal is assumed not to return. This method's transition states missed our check against measurements: r²SCAN+rVV10 put 18 of 19, mostly of small molecules on silicon and metals, lower against the gas than experiments do, and was off by 0.38 eV on average (76% of their mean size, or 3.7 decades in a rate at 250 °C), and rev-vdW-DF2 by 0.30 eV (59%). A second check judged r²SCAN+rVV10's mean errors by pass marks that we fixed beforehand. Its measurements are mostly of small molecules, and its desorptions mostly of weakly bound ones, near 200 K. The 55 free-energy barriers to desorption from metals were 22% off, mostly too high, which passes, but is no better than guessing one value for all (rev-vdW-DF2 was 30% off, mostly too low, and misses). Without Au and Ag r²SCAN+rVV10's error is 32%, which would miss. The 31 on bare oxides and graphite were 18% off, which passes (rev-vdW-DF2 was 29% off, and misses). The 20 prefactors of desorption were 1.5 decades off, mostly too high, which only just passes, but is no better than guessing one value for all. The 16 free-energy barriers to a first reaction on metals were 26% off, mostly too low, which misses (rev-vdW-DF2 was 26% off, mostly too low, and misses). The 14 free-energy barriers to a layer's decomposition on metals were 51% off, mostly too high, which misses, and is no better than guessing one value for all (rev-vdW-DF2 was 50% off, and misses). The worst was four times too high, in a perfect layer that left its fragments no free site, and 3 more layers gave no value. The 10 chances that a precursor reacts at a collision were 4.2 decades off, too high in 8, which misses, and is no better than guessing one value for all (rev-vdW-DF2 was 4.0 decades off, too high in 8, and misses). About half of those references are our estimates from the dose that saturates a face, whereas the calculation is for its best site. The 12 chances that H₂ or CH₄ reacts at a collision with a metal were 1.6 decades off, too high in 12, which passes (rev-vdW-DF2 was 1.0 decades off, too high in 10, and passes). The 43 full layers' densities were 27% off, which misses. On metals the outcome was right for 42 of 43 molecules that react on heating, and 18 of 27 that leave whole, which misses. Another 5 of its slowest cases hadn't ended. No rate was checked for a precursor of Mo, Ru or Hf, on a native oxide, or for any precursor on a layer. These are calculated steps on ideal slabs, and no forecast of whether or where a film grows, even where the methods agree. A rule that we built on such steps called 22 of 50 published cases of selective deposition rightly (44%), where always saying “no selectivity” gets 25."], "members": [{"member": "4H-SiC(0001), with one H on each top Si atom", "note": "Si–H* + MoF₆ → Si–F* + MoHF₅. In r²SCAN+rVV10 the bound molecule closes the slab's gap, so part of an electron has probably moved between them, and the binding may depend more than usual on the cell and the functional.", "r²SCAN+rVV10": 1.06, "rev-vdW-DF2": 1.17, "optB88-vdW": 1.07, "HSE06-D3(BJ)": 1.04}, {"member": "4H-SiC(0001), with one OH on each top Si atom", "note": "O–H* + MoF₆ → O–MoF₅* + HF. Its saddle is DFT's version of a proposed path's top, and wasn't joined to the reactants and the product, so a higher one may lie on the way. In r²SCAN+rVV10 the bound molecule closes the slab's gap, so part of an electron has probably moved between them, and the binding may depend more than usual on the cell and the functional.", "r²SCAN+rVV10": 0.52, "rev-vdW-DF2": 0.78, "optB88-vdW": 0.63, "HSE06-D3(BJ)": 0.74}, {"member": "AlN(0001), with NH₂ on three in four of the top Al atoms and NH₃ on the rest", "note": "N–H* + MoF₆ → N–MoF₅* + HF. Its path starts from a form in which a proton has moved. The one way there that DFT traced has a saddle above the rest of its path, at about -0.07 eV in r²SCAN+rVV10. The bound molecule lies behind that too, so it counts in the rate from the gas, but not in the barrier from there. Another way might be lower. 2 of the face's protons moved to, or well towards, another atom under the bound molecule. The binding includes that, and no barrier to it was searched for. D3's coefficients for Mo switch near these structures, by a step of about 0.09 eV for each such atom, so HSE06-D3(BJ)'s values are less sure.", "r²SCAN+rVV10": -1.06, "rev-vdW-DF2": -0.76, "optB88-vdW": -0.91, "HSE06-D3(BJ)": -1.22}, {"member": "Cu₂O(100) with 5.6 bridging OH per nm² (a model of copper's native oxide)", "note": "O–H* + MoF₆ → O–MoF₅* + HF. The total spin changes on its way, and that crossing wasn't calculated. In r²SCAN+rVV10 both the bound molecule and the face have gained spin, so an electron has probably moved between them, and the binding includes that. The bound molecule is an ion, with a Bader charge of -1.2 e and no bond to the face. D3's coefficients for Mo switch near these structures, by a step of about 0.09 eV for each such atom, so HSE06-D3(BJ)'s values are less sure.", "r²SCAN+rVV10": -1.12, "rev-vdW-DF2": -0.46, "optB88-vdW": -0.68, "HSE06-D3(BJ)": -0.74}, {"member": "GaN(0001), with OH on three in four of the top Ga atoms and H₂O on the rest", "note": "O–H* + MoF₆ → O–MoF₅* + HF. In r²SCAN+rVV10 its products lie 0.71 eV above that top, which can matter more to its rate. 3 of the face's protons moved to, or well towards, another atom under the bound molecule. The binding includes that, and no barrier to it was searched for.", "r²SCAN+rVV10": -1.12, "rev-vdW-DF2": -0.8, "optB88-vdW": -0.96, "HSE06-D3(BJ)": -1.19}, {"member": "Ge(100)-(2×1), with one H on each dimer atom", "note": "Ge–H* + MoF₆ → Ge–F* + MoHF₅. A stretch of its way has no located saddle, and a higher one may lie there. In r²SCAN+rVV10 its products lie 0.63 eV above that top, which can matter more to its rate. In r²SCAN+rVV10 both the bound molecule and the face have gained spin, so an electron has probably moved between them, and the binding includes that. Our H-terminated Ge(100) is taken to keep all its H, but a dimer's loss of H₂ costs only 1.3 eV on average in r²SCAN+rVV10. So a hot face has some bare dimers, whose reactions are left out, and can outweigh those that are given.", "r²SCAN+rVV10": 0.31, "rev-vdW-DF2": 0.38, "optB88-vdW": 0.22, "HSE06-D3(BJ)": 0.31}, {"member": "Mo(110), with half a layer of O in threefold hollows (2×1)", "note": "MoF₆ → MoF₅* + F*. Its top is no saddle, but a structure on the way that stands in for one, so it's rough. The face has rearranged under the bound molecule, in that 2 of its Mo–O bonds parted. The binding includes that, and no barrier to it was searched for.", "r²SCAN+rVV10": -1.64, "rev-vdW-DF2": -1.0, "optB88-vdW": -1.19}, {"member": "Ru(0001), with a full layer of H in fcc hollows", "note": "MoF₆ → MoF₅* + F*. Its saddle is very loose, or another motion's. Its product is a neutral MoF₅ with no bond to the face, which could desorb. That wasn't calculated, so its rate isn't that of anything's staying, and leaves out any escape before that product falls back. A ligand's leaving with one of the face's H wasn't among the sorts that were searched, and its top might be lower.", "r²SCAN+rVV10": 0.81, "rev-vdW-DF2": 1.22, "optB88-vdW": 1.02}, {"member": "Ru(0001), with a quarter layer of O in hcp hollows (2×2)", "note": "MoF₆ → MoF₅* + F*. ", "rev-vdW-DF2": -0.62, "optB88-vdW": -0.75}, {"member": "Si₀.₅Ge₀.₅(100), with OH on each dimer's Si and H on its Ge, on alternate sides of the row", "note": "O–H* + MoF₆ → O–MoF₅* + HF. In r²SCAN+rVV10 the bound molecule closes the slab's gap, so part of an electron has probably moved between them, and the binding may depend more than usual on the cell and the functional.", "r²SCAN+rVV10": -0.44, "rev-vdW-DF2": -0.29, "optB88-vdW": -0.48, "HSE06-D3(BJ)": -0.38}, {"member": "Si₀.₅Ge₀.₅(100)-(2×1), with one H on each dimer atom", "note": "Si–H* + MoF₆ → Si–F* + MoHF₅. In r²SCAN+rVV10 both the bound molecule and the face have gained spin, so an electron has probably moved between them, and the binding includes that. D3's coefficients for Mo switch near these structures, by a step of about 0.08 eV for each such atom, so HSE06-D3(BJ)'s values are less sure. Our H-terminated SiGe(100) is taken to keep all its H, but a dimer's loss of H₂ costs only 1.7 eV on average in r²SCAN+rVV10. So a hot face has some bare dimers, whose reactions are left out, and can outweigh those that are given.", "r²SCAN+rVV10": 0.26, "rev-vdW-DF2": 0.32, "HSE06-D3(BJ)": 0.31}, {"member": "TiN(111), with a full layer of O in the places of the next N, and H on one O in three", "note": "O–H* + MoF₆ → O–MoF₅* + HF. The face has rearranged under the bound molecule, in that 3 of its Ti–N and 1 of its O–H bonds parted. The binding includes that, and no barrier to it was searched for. Our oxidised TiN ends in a closed, ordered layer, in which each O is bonded to three Ti, with no terminal OH or open Ti. In r²SCAN+rVV10 at 250 °C, eight inhibitors reacted 3 to 26 decades more slowly on it than on our amorphous TiO₂, so a real, disordered oxide on TiN may be far more reactive.", "rev-vdW-DF2": -0.45}, {"member": "W(110), with half a layer of O in threefold hollows (2×1)", "note": "MoF₆ → MoF₅* + F*. The face has rearranged under the bound molecule, in that 2 of its W–O bonds parted. The binding includes that, and no barrier to it was searched for.", "r²SCAN+rVV10": -1.81, "rev-vdW-DF2": -1.12}, {"member": "a disordered RuO₂ layer on Ru(0001), with 3.8 OH per nm² (a model of ruthenium's native oxide)", "note": "O–H* + MoF₆ → O–MoF₅* + HF. In r²SCAN+rVV10 its products lie 0.35 eV above that top, which can matter more to its rate.", "r²SCAN+rVV10": -1.09, "rev-vdW-DF2": -0.75, "optB88-vdW": -0.93}, {"member": "aminated monoclinic HfO₂(001), with 3.8 bridging NH₂ and 3.8 bridging OH per nm²", "note": "MoF₆ → MoF₅* + F*. One of the face's protons moved to, or well towards, another atom under the bound molecule. The binding includes that, and no barrier to it was searched for.", "r²SCAN+rVV10": -1.25, "rev-vdW-DF2": -0.67, "optB88-vdW": -0.89, "HSE06-D3(BJ)": -1.08}, {"member": "amorphous InGaZnO₄ with 6.9 OH per nm²", "note": "MoF₆ → MoF₅* + F*, with one of the face's O pulled off it and onto the Mo. Its top is the highest structure on the lowest way through all that DFT's search calculated, and may be no true saddle. The face has rearranged under the bound molecule, in that 1 of its In–O, 1 of its Zn–O and 1 of its O–H bonds parted. The binding includes that, and no barrier to it was searched for. The search for poses also met a reacted state (MoF₆ → MoF₆(O)*, with what it took from the face in brackets) at about -2.6 eV in r²SCAN+rVV10, below the bound molecule and every product on the surface that is given. No path to it is given, so the molecule may be held more firmly than these values and rates suggest.", "r²SCAN+rVV10": -2.16, "rev-vdW-DF2": -1.7, "optB88-vdW": -1.9, "HSE06-D3(BJ)": -2.31, "ωB97M-V": -2.34}, {"member": "amorphous Si₂N₂O with 1.7 NH₂, 3.4 OH and 3.4 NH per nm²", "note": "O–H* + MoF₆ → O–MoF₅* + HF. The bound molecule, or a like form of it, lies on its path, past a saddle at -0.54 eV in r²SCAN+rVV10. That saddle counts in the rate from the gas and in desorption, though another way in might be lower. The top that is given is the highest after it, and its vibrations are estimated. In r²SCAN+rVV10 its products lie 0.32 eV above that top, which can matter more to its rate. One of the face's protons moved to, or well towards, another atom under the bound molecule. The binding includes that, and no barrier to it was searched for.", "r²SCAN+rVV10": -0.89, "rev-vdW-DF2": -0.67, "HSE06-D3(BJ)": -0.95}, {"member": "amorphous Si₃N₄ with 4.3 F and 4.3 NH per nm²", "note": "MoF₆ → MoF₅* + F*, opening one of the face's Si–N bonds. A path with no barrier was found. Its path starts from a shallow minimum 0.35 eV above the bound molecule in r²SCAN+rVV10, so a molecule that has settled needs at least that much. "}, {"member": "amorphous Si₃N₄ with 4.3 NH₂ and 4.3 NH per nm²", "note": "N–H* + MoF₆ → N–MoF₅* + HF. Another proposed path, which might be lower, came to nothing in DFT. In r²SCAN+rVV10 its products lie 0.27 eV above that top, which can matter more to its rate.", "rev-vdW-DF2": -0.38, "optB88-vdW": -0.52, "HSE06-D3(BJ)": -0.55}, {"member": "amorphous TiO₂ with 4.1 OH per nm²", "note": "O–H* + MoF₆ → O–MoF₅* + HF, with that O pulled off the face in the product's settled form. Its top has no imaginary vibration among the atoms that were moved, so it's very flat, or needs more of the face to move. In r²SCAN+rVV10 its products lie 0.43 eV above that top, which can matter more to its rate.", "r²SCAN+rVV10": -0.39, "rev-vdW-DF2": -0.02, "optB88-vdW": -0.16, "HSE06-D3(BJ)": -0.21, "ωB97M-V": -0.33}, {"member": "bare C54-TiSi₂(001)", "note": "MoF₆ → MoF₅* + F*, with further changes of bonds. A path with no barrier was found. Bonds other than its own changed too, and the energies include that. The face has rearranged under the bound molecule, in that 5 of its Ti–Si and 5 of its Si–Si bonds parted. The binding includes that, and no barrier to it was searched for. The bound molecule has a bond far longer than in the gas (Mo–F, by 21%), so it's only loosely called whole. The search for poses also met a reacted state (MoF₆ → MoF₄* + F* + F*) at about -6.8 eV in r²SCAN+rVV10, below the bound molecule and every product on the surface that is given. No path to it is given, so the molecule may be held more firmly than these values and rates suggest."}, {"member": "bare Co(0001)", "note": "MoF₆ → MoF₅* + F*.", "r²SCAN+rVV10": -1.48, "rev-vdW-DF2": -0.52, "optB88-vdW": -0.71}, {"member": "bare Cu(100)", "note": "MoF₆ → MoF₅* + F*.", "r²SCAN+rVV10": -1.17, "rev-vdW-DF2": -0.01, "optB88-vdW": -0.22}, {"member": "bare Cu(111)", "note": "MoF₆ → MoF₅* + F*.", "r²SCAN+rVV10": -0.73, "rev-vdW-DF2": 0.38, "optB88-vdW": 0.16}, {"member": "bare Ir(111)", "note": "MoF₆ → MoF₅* + F*. Its product is only a shoulder just past the saddle, and no settled form of it was found. One of its bonds parts where no saddle was located, so its saddle is that of another stage. Its saddle is very loose, or another motion's. ", "rev-vdW-DF2": -0.1, "optB88-vdW": -0.23}, {"member": "bare Mo(110)", "note": "MoF₆ → MoF₄* + F* + F*. A path with no barrier was found."}, {"member": "bare NiAl(110)", "note": "MoF₆ → MoF₅* + F*. Another proposed path, which might be lower, came to nothing in DFT. One of its bonds parts where no saddle was located, so its saddle is that of another stage. The bound molecule has a bond far longer than in the gas (Mo–F, by 21%), so it's only loosely called whole.", "r²SCAN+rVV10": -3.19, "rev-vdW-DF2": -2.53, "optB88-vdW": -2.82}, {"member": "bare Pt(111)", "note": "MoF₆ → MoF₅* + F*. A stretch of its way has no located saddle, and a higher one may lie there.", "r²SCAN+rVV10": 0.24, "rev-vdW-DF2": 0.68, "optB88-vdW": 0.51}, {"member": "bare Rh(111)", "note": "MoF₆ → MoF₅* + F*.", "r²SCAN+rVV10": -1.26, "rev-vdW-DF2": -0.46, "optB88-vdW": -0.6}, {"member": "bare Ru(0001)", "note": "MoF₆ → MoF₅* + F*.", "r²SCAN+rVV10": -2.28, "rev-vdW-DF2": -1.45}, {"member": "bare Ru(10-10)", "note": "MoF₆ → MoF₅* + F*.", "r²SCAN+rVV10": -3.14, "rev-vdW-DF2": -2.58, "optB88-vdW": -2.65}, {"member": "bare Ta(110)", "note": "MoF₆ → MoF₄* + F* + F*. A path with no barrier was found. Bonds other than its own changed too, and the energies include that. The bound molecule has a bond far longer than in the gas (Mo–F, by 21%), so it's only loosely called whole."}, {"member": "bare TiC(100)", "note": "MoF₆ → MoF₄* + F* + F*, in which further bonds part too. Another proposed path, which might be lower, came to nothing in DFT. One of its bonds parts where no saddle was located, so its saddle is that of another stage. Its saddle is very loose, or another motion's. Bonds other than its own changed too, and the energies include that. One of its paths starts from a minimum at about -3.7 eV in r²SCAN+rVV10, which lies below the bound molecule but wasn't counted as whole. A molecule that settles there is held more firmly, and may face higher barriers, than is given.", "r²SCAN+rVV10": -3.7, "rev-vdW-DF2": -2.93, "optB88-vdW": -3.26}, {"member": "bare TiN(100)", "note": "MoF₆ → MoF₅* + F*. ", "rev-vdW-DF2": -3.62, "optB88-vdW": -3.96}, {"member": "bare W(110)", "note": "MoF₆ → MoF₄* + F* + F*, in which further bonds part too. One of its bonds parts where no saddle was located, so its saddle is that of another stage. Its saddle is very loose, or another motion's. Bonds other than its own changed too, and the energies include that.", "r²SCAN+rVV10": -3.24, "rev-vdW-DF2": -2.61, "optB88-vdW": -2.71}, {"member": "bare WC(0001), ending in W", "note": "MoF₆ → MoF₄* + F* + F*, in which further bonds part too. A path with no barrier was found. Bonds other than its own changed too, and the energies include that."}, {"member": "bare amorphous Al₂O₃", "note": "MoF₆ → MoF₅* + F*. Its path starts from a form in which the molecule has made an adduct. The one way there that DFT traced has a saddle above the rest of its path, at about -0.59 eV in r²SCAN+rVV10. The bound molecule lies behind that too, so it counts in the rate from the gas, but not in the barrier from there. Another way might be lower. The bound molecule has a bond far longer than in the gas (Mo–F, by 22%), so it's only loosely called whole.", "r²SCAN+rVV10": -1.93, "rev-vdW-DF2": -1.5, "optB88-vdW": -1.65, "HSE06-D3(BJ)": -1.91, "ωB97M-V": -1.87}, {"member": "bare amorphous HfO₂", "note": "MoF₆ → MoF₅* + F*. A path with no barrier was found. Its path starts from a shallow minimum 2.20 eV above the bound molecule in r²SCAN+rVV10, so a molecule that has settled needs at least that much. The face has rearranged under the bound molecule, in that 3 of its Hf–O bonds parted. The binding includes that, and no barrier to it was searched for. The search for poses also met a reacted state (MoF₆ → MoF₅(O)* + F*, with what it took from the face in brackets) at about -3.9 eV in r²SCAN+rVV10, below the bound molecule and every product on the surface that is given. No path to it is given, so the molecule may be held more firmly than these values and rates suggest. D3's coefficients for Mo switch near these structures, by a step of about 0.09 eV for each such atom, so HSE06-D3(BJ)'s values are less sure."}, {"member": "bare cubic TaN(100), distorted", "note": "MoF₆ → MoF₅* + F*. Another proposed path, which might be lower, came to nothing in DFT. Our TaN(100) has only three planes, which may be too few. ", "r²SCAN+rVV10": -5.82, "rev-vdW-DF2": -4.75, "optB88-vdW": -5.0}, {"member": "bare tetragonal W₂N(001), of the β-Mo₂N type", "note": "MoF₆ → MoF₅* + F*.", "r²SCAN+rVV10": -5.24, "rev-vdW-DF2": -4.13, "optB88-vdW": -4.26}, {"member": "chlorinated monoclinic HfO₂(-111), with 2.3 terminal Cl and 6.9 bridging Cl per nm²", "note": "Cl* + MoF₆ → F* + MoF₅Cl. One of its bonds parts where no saddle was located, so its saddle is that of another stage.", "r²SCAN+rVV10": 0.44, "rev-vdW-DF2": 0.69, "optB88-vdW": 0.54, "HSE06-D3(BJ)": 0.48, "ωB97M-V": 0.46}, {"member": "hydroxylated hexagonal La₂O₃(0001), with 10.0 OH per nm²", "note": "MoF₆ → MoF₅* + F*. One of the face's protons moved to, or well towards, another atom under the bound molecule. The binding includes that, and no barrier to it was searched for.", "rev-vdW-DF2": -2.32, "optB88-vdW": -2.54, "HSE06-D3(BJ)": -2.72}, {"member": "hydroxylated wurtzite ZnO(0001), with 5.6 bridging OH per nm²", "note": "O–H* + MoF₆ → O–MoF₅* + HF, with that O pulled off the face in the product's settled form. Its saddle is very loose, or another motion's. In r²SCAN+rVV10 its products lie 0.26 eV above that top, which can matter more to its rate. The face has rearranged under the bound molecule, in that 5 of its Zn–O and 1 of its O–H bonds parted. The binding includes that, and no barrier to it was searched for.", "r²SCAN+rVV10": -2.28, "rev-vdW-DF2": -1.83, "optB88-vdW": -2.05, "HSE06-D3(BJ)": -2.4}, {"member": "methylated amorphous SiO₂ (a model of SiOCH), with 2.8 Si–CH₃ and 1.4 OH per nm²", "note": "O–H* + MoF₆ → O–MoF₅* + HF.", "r²SCAN+rVV10": 0.27, "rev-vdW-DF2": 0.5, "optB88-vdW": 0.35}, {"member": "β-Si₃N₄(0001) with 6.0 Cl and 6.0 NH per nm²", "note": "MoF₆ → MoF₅(Cl)* + F*, with what it took from the face in brackets. Its product is a neutral MoClF₅ with no bond to the face, which could desorb. That wasn't calculated, so its rate isn't that of anything's staying, and leaves out any escape before that product falls back.", "rev-vdW-DF2": 1.55, "optB88-vdW": 1.42, "HSE06-D3(BJ)": 1.59}, {"member": "β-Si₃N₄(0001) with 6.0 Si–H and 6.0 NH per nm²", "note": "Si–H* + MoF₆ → Si–F* + MoHF₅.", "r²SCAN+rVV10": 0.3, "rev-vdW-DF2": 0.48, "optB88-vdW": 0.35, "HSE06-D3(BJ)": 0.39}, {"member": "θ-TaN(0001), with a full layer of NH in the places of the next N", "note": "N–H* + MoF₆ → N–MoF₅* + HF. The face has rearranged under the bound molecule, in that 3 of its Ta–N bonds parted. The binding includes that, and no barrier to it was searched for.", "r²SCAN+rVV10": -0.29, "rev-vdW-DF2": 0.18, "optB88-vdW": 0.07}]}, {"quantity": "the fastest reaction's barrier from the bound molecule, in eV"}, {"quantity": "the fastest reaction's effective free-energy barrier G at 250 °C and 10 Pa, in eV, such that its rate for a site is (kT/h) exp(−G/kT)"}]}